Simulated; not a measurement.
{"subject": "Diffusion of P in place of Cu, with one Cu vacancy, along the (211) twin boundary of CuAl2 (θ phase)", "series": ["Vacancies, alone or with a guest, diffusing along the (211) twin boundary of CuAl2 (θ phase), in which the moving element changes", "Diffusion of P in place of Cu, with one Cu vacancy, along grain boundaries of CuAl2 (θ phase), in which the boundary changes"], "method": "Plane-wave PAW r²SCAN, at a cutoff of 450 eV, with no spin–orbit coupling, zero-point energy, tunnelling or entropy. The periodic cell has 144 sites and one defect, 8.4 Å from its images. Its size is fixed, as are the atoms at its second boundary, 14.1 Å away. The perfect crystal's cell has 96 sites, and meshes that are about as dense. A learned potential proposed the defect's forms and the hops between them, some of several atoms at once, within about 4.5 Å of the boundary. An optimiser of ours then relaxed on r²SCAN's forces the forms that might be lowest, and the forms and saddles of the lowest routes, aiming at 0.03 eV/Å, on 5 k-points and with a Gaussian smearing of 0.25 eV. Those runs had no spin. It passed by those of the host's hops that the potential, corrected by the case's DFT results, put about 0.3 eV or more under their route's top. For some lesser hop it found only a path that stays under the route's top, and no saddle. Hops in which atoms pass from site to site in a ring round the cell, or that take an antisite about half its width from the rest of the defect, were left out. Each relaxed hop was traced from end to end, in steps that move no atom by more than about 1 Å, so a short one may have no points but its ends and its top. No frequencies were calculated. Each energy is a single point on 27 k-points, with a search for lower electronic states, extrapolated from a smearing of 0.15 eV. There the program solves a few k-points and interpolates to the rest, and the search's trials take a coarser mesh. The other methods are such single points on r²SCAN's deciding structures, on 27 k-points, scaled to their own volume of CuAl2: PBEsol (360 eV, lengths × 1.0011) and RPBE (360 eV, lengths × 1.0199). Lengths, charges and moments are r²SCAN's. A route is a chain of hops that carries P on without end, at least partly along the named direction, and its migration barrier is its highest point over that defect's lowest form. A guest and its vacancy or extra atom travel together, within about half the cell's width, so routes on which they part are left out. Of the host's atoms only Cu was sent from site to site, so forms and routes with antisites weren't sought, though any that turned up count. They could raise or lower the barrier. Each migration barrier counts from the lowest state in its own cell, so where the boundary binds the mover it can have a higher one than the crystal and still carry more.", "known_errors": "In random cases without a gap, a second search, twice as hard and on another potential, changed the easiest direction's value by 0.03 eV on average (2% of the mean value), and by over 0.1 eV in 4 of 32, and the other direction's by 0.02 eV on average (1% of the mean value), and by over 0.1 eV in 3 of 32. In tests, mostly of metals' grain boundaries, a new search in a cell of about twice the area changed the easiest direction's value by 0.15 eV on average (8% of the mean value), and by over 0.1 eV in 7 of 12, and the other direction's by 0.13 eV on average (6% of the mean value), and by over 0.1 eV in 3 of 11. One ordered boundary or interface at 0 K isn't a real one, which is more disordered and has many routes. ", "lab_check": "Too few measurements could be compared to pass or fail our migration barriers in conducting compounds. The mean error of r²SCAN was 1.56 eV for 3 loosely measured activation energies of guests in films of TiN (205% of their size, with all of ours too high). Such measurements disagree widely, and a film may have open gaps between its grains.", "clean_boundary": {"method": "r²SCAN", "crystal": "θ phase", "disorientation_deg": 68.16, "energy_J_m2": 0.283, "excess_volume_A": -0.0, "work_of_separation_J_m2": 2.2, "roomiest_hole_radius_A": 2.11, "roomiest_hole_radius_in_the_bulk_A": 1.85, "repeat_in_coincidence_cells": 1, "found_by": "A search of 873 trials on interatomic potentials, ranked by the learned PET-MAD, varied the grains' slide, the boundary's number of atoms and its repeat, at the crystal's composition. r²SCAN relaxed the lowest candidates, and this is the lowest of those that ended soundly, or the simplest that ties with it."}, "doubts": ["At the boundary a lone Cu vacancy's lowest route passes through antisites in r²SCAN. Those weren't sought systematically beside the guest, so the guest's barrier may be too high, and its values don't compare with that vacancy's.", "Some of these results are doubtful; see the notes after them."], "in_the_perfect_crystal": [{"defect": "P in place of Cu, with one Cu vacancy", "searched": {"PET-MAD": {"starts": 111, "forms": 34, "paths": 365}, "r²SCAN": {"forms": 6, "paths": 5, "further_tops_looked_at": 1}}, "forms": [{"form": "A", "P": {"neighbours_A": {"Cu": [2.41], "Al": [2.54, 2.54, 2.55, 2.55, 2.75, 2.76, 2.76, 2.76]}, "next_atom_beyond_those_A": 4.07, "Voronoi_volume_A3": 14.7, "from_the_nearest_Cu_site_A": 0.17, "Bader_charge_e": -2.26}, "emptiest_Cu_site_before_it_was_emptied": {"neighbours_A": {"Cu": [2.4, 2.4], "Al": [2.56, 2.56, 2.56, 2.56, 2.56, 2.56, 2.56, 2.56]}, "next_atom_beyond_those_A": 4.24, "Voronoi_volume_A3": 12.1}, "nearest_atom_to_that_site_now_A": 2.23, "P_to_that_A": 2.23, "over_the_lowest_form_eV": {"r²SCAN": 0.0}}, {"form": "B", "P": {"neighbours_A": {"Cu": [2.37], "Al": [2.44, 2.48, 2.61, 2.61, 2.71]}, "next_atom_beyond_those_A": 3.0, "Voronoi_volume_A3": 16.3, "from_the_nearest_Cu_site_A": 1.97}, "antisites": ["Al on Cu, 4.2 Å from the empty site"], "atoms_between_sites": ["P"], "element_of_the_empty_site": "Cu", "emptiest_Cu_site_before_it_was_emptied": {"neighbours_A": {"Cu": [2.4, 2.4], "Al": [2.56, 2.56, 2.56, 2.56, 2.56, 2.56, 2.56, 2.56]}, "next_atom_beyond_those_A": 4.24, "Voronoi_volume_A3": 12.1}, "nearest_atom_to_that_site_now_A": 0.31, "P_to_that_A": 2.92, "host_atoms_well_off_their_sites": 1, "over_the_lowest_form_eV": {"r²SCAN": 0.0}}, {"form": "C", "P": {"neighbours_A": {"Cu": [2.36, 2.37], "Al": [2.63, 2.63, 2.64, 2.65, 2.67, 2.67, 2.68, 2.72]}, "next_atom_beyond_those_A": 4.21, "Voronoi_volume_A3": 13.3, "from_the_nearest_Cu_site_A": 0.04, "Bader_charge_e": -2.1}, "emptiest_Cu_site_before_it_was_emptied": {"neighbours_A": {"Cu": [2.4, 2.4], "Al": [2.56, 2.56, 2.56, 2.56, 2.56, 2.56, 2.56, 2.56]}, "next_atom_beyond_those_A": 4.24, "Voronoi_volume_A3": 12.1}, "nearest_atom_to_that_site_now_A": 2.31, "P_to_that_A": 4.83, "over_the_lowest_form_eV": {"r²SCAN": 0.27}}, {"form": "D", "P": {"neighbours_A": {"Cu": [2.36, 2.36], "Al": [2.62, 2.62, 2.64, 2.64, 2.66, 2.66, 2.71, 2.71]}, "next_atom_beyond_those_A": 4.2, "Voronoi_volume_A3": 13.2, "from_the_nearest_Cu_site_A": 0.06, "Bader_charge_e": -2.11}, "emptiest_Cu_site_before_it_was_emptied": {"neighbours_A": {"Cu": [2.4, 2.4], "Al": [2.56, 2.56, 2.56, 2.56, 2.56, 2.56, 2.56, 2.56]}, "next_atom_beyond_those_A": 4.24, "Voronoi_volume_A3": 12.1}, "nearest_atom_to_that_site_now_A": 2.36, "P_to_that_A": 4.3, "over_the_lowest_form_eV": {"r²SCAN": 0.28}}], "main_hops": [{"hop": 1, "between_forms": ["B", "D"], "atoms_that_move_A": [["Al", 2.11], ["P", 2.01]], "P_at_the_top": {"neighbours_A": {"Cu": [2.3, 2.49], "Al": [2.49, 2.5, 2.53, 2.64, 2.66]}, "next_atom_beyond_those_A": 3.09, "Voronoi_volume_A3": 14.8}, "top_over_its_two_ends_eV": {"r²SCAN": [0.85, 0.57]}, "top_over_the_lowest_form_eV": {"r²SCAN": 0.85}}, {"hop": 2, "between_forms": ["C", "D"], "atoms_that_move_A": [["Cu", 2.31]], "Cu_at_the_top": {"neighbours_A": {"Al": [2.4, 2.4, 2.42, 2.43]}, "next_atom_beyond_those_A": 3.03, "Voronoi_volume_A3": 15.6}, "top_over_its_two_ends_eV": {"r²SCAN": [0.9, 0.89]}, "top_over_the_lowest_form_eV": {"r²SCAN": 1.17}}], "lowest_route_in_any_direction": {"hops_in_a_repeat": 8, "repeat_A": 4.8, "highest_hop": 2, "migration_barrier_eV": {"r²SCAN": 1.17, "PBEsol": 1.06, "RPBE": 0.95}}}], "at_the_boundary": [{"defect": "P in place of Cu, with one Cu vacancy", "searched": {"PET-MAD": {"starts": 542, "forms": 390, "paths": 666}, "r²SCAN": {"forms": 32, "paths": 25, "further_tops_looked_at": 11}}, "forms": [{"form": "A", "P": {"height_A": 1.76, "neighbours_A": {"Cu": [2.35], "Al": [2.49, 2.54, 2.57, 2.63, 2.79, 2.81]}, "next_atom_beyond_those_A": 3.07, "Voronoi_volume_A3": 16.0, "from_the_nearest_Cu_site_A": 2.06}, "antisites": ["Al on Cu, 4.2 Å from the empty site", "P on Al, 2.6 Å from the empty site"], "element_of_the_empty_site": "Cu", "emptiest_Cu_site_before_it_was_emptied": {"height_A": 0.71, "neighbours_A": {"Cu": [2.38, 2.42, 2.47], "Al": [2.54, 2.55, 2.56, 2.57, 2.64, 2.67, 2.78]}, "next_atom_beyond_those_A": 3.09, "Voronoi_volume_A3": 12.7}, "nearest_atom_to_that_site_now_A": 0.13, "P_to_that_A": 2.72, "host_atoms_well_off_their_sites": 1, "over_the_lowest_form_eV": {"r²SCAN": 0.0}}, {"form": "B", "P": {"height_A": 1.32, "neighbours_A": {"Cu": [2.42, 2.46], "Al": [2.45, 2.45, 2.57, 2.7]}, "next_atom_beyond_those_A": 3.07, "Voronoi_volume_A3": 16.9, "from_the_nearest_Cu_site_A": 1.42}, "antisites": ["Al on Cu, 2.4 Å from the empty site", "Al on Cu, 4.2 Å from the empty site", "Cu on Al, 2.6 Å from the empty site"], "atoms_between_sites": ["P"], "element_of_the_empty_site": "Cu", "emptiest_Cu_site_before_it_was_emptied": {"height_A": 0.71, "neighbours_A": {"Cu": [2.38, 2.42, 2.47], "Al": [2.54, 2.55, 2.56, 2.57, 2.64, 2.67, 2.78]}, "next_atom_beyond_those_A": 3.09, "Voronoi_volume_A3": 12.7}, "nearest_atom_to_that_site_now_A": 0.39, "P_to_that_A": 2.84, "host_atoms_well_off_their_sites": 3, "over_the_lowest_form_eV": {"r²SCAN": 0.79}}, {"form": "C", "P": {"height_A": 1.92, "neighbours_A": {"Al": [2.4, 2.44, 2.47, 2.55, 2.66, 2.81, 2.92, 2.95], "Cu": [2.44]}, "next_atom_beyond_those_A": 3.58, "Voronoi_volume_A3": 14.3, "from_the_nearest_Cu_site_A": 0.52, "Bader_charge_e": -2.25}, "emptiest_Cu_site_before_it_was_emptied": {"height_A": 0.71, "neighbours_A": {"Cu": [2.38, 2.42, 2.47], "Al": [2.54, 2.55, 2.56, 2.57, 2.64, 2.67, 2.78]}, "next_atom_beyond_those_A": 3.09, "Voronoi_volume_A3": 12.7}, "nearest_atom_to_that_site_now_A": 1.01, "P_to_that_A": 2.3, "host_atoms_well_off_their_sites": 2, "over_the_lowest_form_eV": {"r²SCAN": 1.01}}], "main_hops": [{"hop": 1, "between_forms": ["one that isn't listed", "one that isn't listed"], "atoms_that_move_A": [["Al", 1.87], ["Cu", 1.1]], "Al_at_the_top": {"height_A": 1.75, "neighbours_A": {"Cu": [2.51, 2.57], "Al": [2.6, 2.72, 2.74, 2.76, 2.9, 2.92]}, "next_atom_beyond_those_A": 3.2, "Voronoi_volume_A3": 17.6, "Bader_charge_e": 0.35}, "top_over_the_lowest_form_eV": {"r²SCAN": 1.22}}, {"hop": 2, "between_forms": ["C", "B"], "atoms_that_move_A": [["Al", 2.08], ["P", 1.93], ["Cu", 1.08]], "P_at_the_top": {"height_A": 2.2, "neighbours_A": {"Cu": [2.28], "Al": [2.46, 2.49, 2.52, 2.54, 2.56, 2.7]}, "next_atom_beyond_those_A": 3.02, "Voronoi_volume_A3": 14.6}, "top_over_its_two_ends_eV": {"r²SCAN": [0.28, 0.49]}, "top_over_the_lowest_form_eV": {"r²SCAN": 1.28}}], "lowest_route_along_[01-1]": {"hops_in_a_repeat": 13, "repeat_A": {"[01-1]": 0.85, "normal to [01-1]": 4.8}, "highest_hop": 2, "migration_barrier_eV": {"r²SCAN": 1.28, "PBEsol": 1.27, "RPBE": 1.1}}, "lowest_route_along_the_normal_to_[01-1]": {"hops_in_a_repeat": 13, "repeat_A": {"[01-1]": 0.85, "normal to [01-1]": 4.8}, "highest_hop": 2, "migration_barrier_eV": {"r²SCAN": 1.28, "PBEsol": 1.27, "RPBE": 1.1}}}], "result": {"in the perfect crystal": {"migration_barrier_eV": {"r²SCAN": 1.17, "PBEsol": 1.06, "RPBE": 0.95}}, "along [01-1]": {"migration_barrier_eV": {"r²SCAN": 1.28, "PBEsol": 1.27, "RPBE": 1.1}}, "along the normal to [01-1]": {"migration_barrier_eV": {"r²SCAN": 1.28, "PBEsol": 1.27, "RPBE": 1.1}}, "segregation_energy_eV_negative_if_bound": {"r²SCAN": -0.71, "PBEsol": -0.57, "RPBE": -0.59}, "easiest_top_over_the_lowest_state_in_the_perfect_crystal_eV": {"r²SCAN": 0.58, "PBEsol": 0.7, "RPBE": 0.52}, "easiest_direction_less_the_perfect_crystal_eV": {"r²SCAN": 0.12, "PBEsol": 0.21, "RPBE": 0.15}, "agreement": "The methods agree on the sign. In r²SCAN, PBEsol and RPBE the migration barrier is higher along the boundary. They span 0.09 eV, or 43% of the largest.", "with_the_segregation_energy_counted": {"about": "That difference plus the segregation energy is the change in the activation energy of the flux that this defect carries, while it's dilute and in equilibrium with the perfect crystal. A strongly bound one soon fills its sites, and then gains less. Another defect may carry more.", "easiest_direction_less_the_perfect_crystal_eV": {"r²SCAN": -0.59, "PBEsol": -0.36, "RPBE": -0.43}, "agreement": "The methods agree on the sign. In r²SCAN, PBEsol and RPBE that flux has a lower activation energy along the boundary. They span 0.23 eV, or 39% of the largest."}, "log10_rates": {"about": "The common logarithm of (kT/h) exp(−E/kT), per second, with that migration barrier as E. The prefactor is assumed, and entropies and correlation are left out, so it may be off by a few powers of ten. It's for a defect that is already there.", "at_100_C": {"easiest direction": {"r²SCAN": -4.4, "PBEsol": -4.3, "RPBE": -2.0, "spread": 2.4}, "perfect crystal": {"r²SCAN": -2.9, "PBEsol": -1.4, "RPBE": 0.1, "spread": 3.0}}, "at_400_C": {"easiest direction": {"r²SCAN": 3.6, "PBEsol": 3.6, "RPBE": 4.9, "spread": 1.3}, "perfect crystal": {"r²SCAN": 4.4, "PBEsol": 5.2, "RPBE": 6.0, "spread": 1.6}}}}, "structures": {"of": "P in place of Cu, with one Cu vacancy, at the boundary, relaxed in r²SCAN", "cell_A": [[6.8402, -4.8015, 0.0], [1.689, 9.603, 0.0], [0.0, 0.0, 28.1067]], "boundary_at_z_A": 14.05, "symbols": "Al Al Al Al Al Al Al Al Al Al Al Al Al Al Al Al Cu Cu Cu Cu Cu Cu Cu Cu Al Al Al Al Al Al Al Al Al Al Al Al Al Al Al Al Al Al Al Al Al Al Al Al Al Al Al Al Al Al Al Al Al Al Al Al Al Al Al Al Al Al Al Al Al Al Al Al Al Al Al Al Al Al Al Al Al Al Al Al Al Al Al Al Al Al Al Al Al Al Al Al Al Al Al Al Al Al Al Al Cu Cu Cu Cu Cu Cu Cu Cu Cu Cu Cu Cu Cu Cu Cu Cu Cu Cu Cu Cu Cu Cu Cu Cu Cu Cu Cu Cu Cu Cu Cu Cu Cu Cu Cu Cu Cu Cu P", "lowest_form_A": [[5.3, 4.05, 1.02], [6.82, 1.18, 1.32], [2.38, 4.43, 1.5], [3.8, 1.88, 1.7], [5.43, 0.67, 26.75], [0.71, 0.08, 27.03], [3.82, 3.08, 27.09], [7.02, 2.82, 27.39], [6.14, 8.85, 1.02], [7.67, 5.98, 1.32], [3.22, 9.23, 1.5], [4.64, 6.68, 1.7], [6.27, 5.47, 26.75], [1.55, 4.88, 27.03], [4.67, 7.88, 27.09], [7.87, 7.62, 27.39], [1.46, 2.08, 0.71], [7.63, 3.55, 1.82], [1.59, 2.34, 26.37], [3.09, 0.71, 27.65], [2.31, 6.88, 0.71], [8.48, 8.35, 1.82], [2.43, 7.14, 26.37], [3.93, 5.51, 27.65], [1.45, 2.06, 3.27], [3.84, 4.25, 3.68], [6.14, 2.62, 3.71], [8.46, 4.73, 4.01], [5.28, 0.26, 5.62], [7.62, 2.41, 5.94], [2.28, 0.78, 6.05], [4.62, 2.94, 6.36], [2.27, 3.21, 7.97], [3.76, 0.57, 8.29], [6.94, 3.74, 8.36], [0.77, 1.09, 8.69], [6.09, 1.39, 10.28], [0.76, 3.52, 10.56], [3.12, 1.88, 10.73], [5.44, 4.1, 11.06], [3.11, 4.31, 12.72], [7.84, 4.84, 13.0], [4.61, 1.81, 13.02], [1.56, 2.12, 13.29], [3.18, 0.78, 15.04], [1.84, 3.69, 15.42], [6.15, -1.97, 14.78], [4.74, 2.94, 15.74], [7.18, 2.7, 17.33], [4.86, 0.51, 17.53], [2.4, 2.19, 17.76], [0.09, 0.05, 18.09], [3.32, 4.53, 19.69], [0.92, 2.4, 20.02], [6.28, 3.99, 20.12], [3.94, 1.85, 20.41], [6.28, 1.62, 22.01], [4.77, 4.27, 22.34], [1.6, 1.09, 22.42], [7.76, 3.76, 22.76], [2.43, 3.48, 24.32], [7.75, 1.4, 24.61], [5.38, 2.99, 24.81], [3.08, 0.79, 25.09], [2.29, 6.86, 3.27], [4.68, 9.05, 3.68], [6.99, 7.42, 3.71], [9.31, 9.53, 4.01], [6.12, 5.06, 5.62], [8.46, 7.21, 5.94], [3.12, 5.58, 6.06], [5.47, 7.74, 6.35], [3.1, 8.01, 7.96], [4.6, 5.37, 8.29], [7.78, 8.54, 8.35], [1.61, 5.88, 8.7], [6.95, 6.2, 10.28], [1.6, 8.3, 10.58], [3.95, 6.69, 10.73], [6.27, 8.89, 11.0], [3.88, 9.04, 12.63], [8.54, 9.76, 13.03], [5.49, 6.52, 12.97], [2.37, 6.91, 13.27], [3.95, 5.58, 15.07], [2.5, 8.35, 15.46], [6.96, 4.99, 15.58], [5.41, 7.68, 15.76], [7.98, 7.45, 17.49], [5.58, 5.35, 17.77], [3.26, 6.94, 17.74], [1.02, 4.83, 18.08], [4.11, 9.36, 19.66], [1.8, 7.2, 20.0], [7.13, 8.84, 20.07], [4.75, 6.69, 20.4], [7.13, 6.44, 22.04], [5.64, 9.08, 22.33], [2.44, 5.89, 22.42], [8.61, 8.58, 22.76], [3.28, 8.28, 24.33], [8.59, 6.2, 24.6], [6.22, 7.79, 24.82], [3.92, 5.59, 25.09], [5.32, 0.3, 3.06], [3.79, 1.78, 4.24], [2.27, 3.24, 5.41], [8.46, 4.74, 6.56], [6.11, 1.42, 7.74], [4.6, 2.91, 8.91], [3.11, 4.36, 10.13], [0.75, 1.05, 11.24], [6.91, 2.57, 12.34], [5.5, 4.12, 13.65], [3.29, 4.5, 17.16], [4.8, 2.96, 18.27], [6.3, 1.53, 19.42], [0.08, 0.07, 20.64], [2.43, 3.41, 21.79], [3.94, 1.94, 22.96], [5.41, 0.51, 24.17], [7.76, 3.88, 25.31], [6.16, 5.1, 3.06], [4.63, 6.58, 4.24], [3.12, 8.04, 5.41], [9.3, 9.54, 6.56], [6.95, 6.21, 7.74], [5.44, 7.7, 8.9], [3.93, 9.16, 10.08], [1.57, 5.81, 11.24], [7.78, 7.41, 12.35], [6.16, 8.9, 13.55], [9.36, 6.08, 15.84], [0.28, 7.28, 14.82], [4.09, 9.34, 17.11], [5.63, 7.85, 18.28], [7.09, 6.34, 19.53], [0.94, 4.89, 20.64], [3.28, 8.22, 21.81], [4.77, 6.75, 22.96], [6.25, 5.31, 24.16], [8.61, 8.68, 25.31], [6.72, 0.38, 15.81]], "top_of_the_easiest_route_A": [[5.3, 4.05, 1.02], [6.82, 1.18, 1.32], [2.38, 4.43, 1.5], [3.8, 1.88, 1.7], [5.43, 0.67, 26.75], [0.71, 0.08, 27.03], [3.82, 3.08, 27.09], [7.02, 2.82, 27.39], [6.14, 8.85, 1.02], [7.67, 5.98, 1.32], [3.22, 9.23, 1.5], [4.64, 6.68, 1.7], [6.27, 5.47, 26.75], [1.55, 4.88, 27.03], [4.67, 7.88, 27.09], [7.87, 7.62, 27.39], [1.46, 2.08, 0.71], [7.63, 3.55, 1.82], [1.59, 2.34, 26.37], [3.09, 0.71, 27.65], [2.31, 6.88, 0.71], [8.48, 8.35, 1.82], [2.43, 7.14, 26.37], [3.93, 5.51, 27.65], [1.46, 2.06, 3.26], [3.85, 4.25, 3.67], [6.15, 2.62, 3.7], [8.48, 4.73, 4.0], [5.3, 0.25, 5.61], [7.64, 2.41, 5.92], [2.31, 0.78, 6.04], [4.65, 2.94, 6.33], [2.29, 3.21, 7.94], [3.8, 0.56, 8.26], [6.97, 3.75, 8.34], [0.81, 1.08, 8.66], [6.14, 1.37, 10.26], [0.83, 3.53, 10.54], [3.15, 1.9, 10.67], [5.49, 4.08, 10.98], [3.13, 4.38, 12.56], [7.72, 4.86, 12.91], [4.71, 1.71, 12.91], [1.74, 2.15, 13.13], [3.23, 0.79, 15.06], [1.84, 3.67, 15.26], [6.19, 0.24, 15.6], [4.81, 2.96, 15.71], [6.98, 2.51, 17.4], [4.7, 0.54, 17.76], [2.42, 2.22, 17.82], [-0.01, -0.21, 18.22], [3.24, 4.56, 19.67], [0.9, 2.38, 20.02], [6.23, 4.0, 20.12], [3.89, 1.87, 20.43], [6.25, 1.63, 22.04], [4.75, 4.27, 22.37], [1.58, 1.08, 22.43], [7.74, 3.76, 22.78], [2.42, 3.48, 24.33], [7.73, 1.4, 24.62], [5.37, 2.98, 24.82], [3.07, 0.79, 25.1], [2.3, 6.87, 3.26], [4.7, 9.05, 3.67], [7.0, 7.42, 3.7], [9.32, 9.53, 4.0], [6.15, 5.06, 5.61], [8.49, 7.21, 5.92], [3.15, 5.58, 6.04], [5.5, 7.74, 6.33], [3.15, 8.02, 7.94], [4.66, 5.38, 8.26], [7.83, 8.54, 8.34], [1.65, 5.89, 8.66], [6.98, 6.19, 10.25], [1.65, 8.31, 10.54], [4.0, 6.7, 10.68], [6.32, 8.87, 11.03], [4.02, 9.1, 12.65], [8.75, 9.67, 12.99], [5.46, 6.6, 12.92], [2.38, 7.07, 13.39], [3.94, 5.56, 14.98], [5.57, 7.76, 15.79], [1.21, 8.58, 15.4], [8.02, 7.26, 14.72], [7.94, 7.53, 17.46], [5.68, 5.29, 17.54], [3.24, 6.93, 17.74], [0.94, 4.81, 18.08], [4.12, 9.34, 19.72], [1.76, 7.16, 20.02], [7.07, 8.78, 20.14], [4.74, 6.65, 20.43], [7.1, 6.42, 22.03], [5.59, 9.07, 22.37], [2.41, 5.88, 22.44], [8.58, 8.55, 22.77], [3.26, 8.28, 24.33], [8.58, 6.2, 24.62], [6.21, 7.79, 24.82], [3.91, 5.59, 25.1], [5.32, 0.3, 3.05], [3.8, 1.78, 4.23], [2.3, 3.25, 5.39], [8.49, 4.74, 6.54], [6.14, 1.41, 7.73], [4.64, 2.9, 8.88], [3.14, 4.38, 10.04], [0.78, 1.02, 11.2], [6.96, 2.55, 12.33], [5.37, 4.02, 13.5], [1.65, 6.16, 15.77], [3.21, 4.51, 17.09], [4.74, 3.04, 18.3], [6.22, 1.51, 19.51], [0.06, 0.06, 20.67], [2.4, 3.41, 21.8], [3.91, 1.95, 22.97], [5.39, 0.51, 24.17], [7.75, 3.88, 25.32], [6.17, 5.1, 3.05], [4.65, 6.58, 4.23], [3.14, 8.04, 5.39], [9.33, 9.54, 6.54], [6.99, 6.22, 7.72], [5.49, 7.71, 8.88], [4.0, 9.16, 10.09], [1.65, 5.88, 11.23], [7.85, 7.36, 12.31], [6.39, 8.92, 13.64], [6.35, 5.49, 15.09], [4.1, 9.26, 17.16], [5.58, 7.77, 18.33], [7.08, 6.3, 19.47], [0.9, 4.86, 20.65], [3.25, 8.19, 21.82], [4.76, 6.74, 22.98], [6.24, 5.31, 24.18], [8.6, 8.68, 25.31], [0.82, 1.01, 16.26]]}, "notes_on_the_results": {"doubts": ["For P in place of Cu, with one Cu vacancy, at the boundary: in this narrow cell it can travel through its periodic image, by a closed row of displaced atoms or by leaving a part of itself behind, which is no lone defect's route. Such forms, and the hops whose proposed paths do so, were set aside. ", "For P in place of Cu, with one Cu vacancy, at the boundary: its lowest form has an atom on another element's site, and might come apart. Such forms weren't sought systematically, so other cells may have one that was missed. In r²SCAN, at the relaxations' settings, it lies 0.14 eV under the lowest relaxed form with none, from which its barriers would be that much lower. The relaxed hops of its routes don't pass that form, so its barriers assume equilibrium between the forms, and leaving it may take more.", "For P in place of Cu, with one Cu vacancy, at the boundary: its route along [01-1] passes a form with an atom on another element's site, and such routes weren't sought systematically.", "For P in place of Cu, with one Cu vacancy, at the boundary: its route along the normal to [01-1] passes a form with an atom on another element's site, and such routes weren't sought systematically.", "For P in place of Cu, with one Cu vacancy, in the perfect crystal: its route in any direction passes a form with an atom on another element's site, and such routes weren't sought systematically."]}, "run_times": ["search for forms and paths on the learned potential PET-MAD, 4 runs (143 atoms): 33 to 6,620 s each on 16 vCPUs (AMD EPYC).", "r²SCAN relaxations of forms, paths and saddles in the DFT code, 10 runs (95 to 143 atoms): 49 to 788 s each on 8 vCPUs (AMD EPYC, AMD EPYC 9755).", "force constants on the learned potential PET-MAD, from which DFT's optimiser starts, 21 runs (143 atoms): 32 to 366 s each on 8 vCPUs (AMD EPYC, AMD EPYC 9755, Intel Xeon).", "search for forms and paths on the learned potential PET-MAD, 19 runs (95 to 143 atoms): 3 to 2,318 s each on 8 vCPUs (AMD EPYC, Intel Xeon).", "r²SCAN relaxations of forms, paths and saddles in the DFT code, 22 runs (143 atoms): 14 to 151 s each on one H100.", "r²SCAN single point, with a search for lower electronic states, in the DFT code, 5 runs (143 atoms): 32 to 40 s each on one H100.", "PBEsol stresses of the perfect crystal, for its lattice, in the DFT code (6 atoms): 51 s on 16 vCPUs (AMD EPYC).", "PBEsol single point, with a search for lower electronic states, in the DFT code, 2 runs (143 atoms): 18 to 20 s each on one H100.", "RPBE stresses of the perfect crystal, for its lattice, in the DFT code (6 atoms): 49 s on 16 vCPUs (AMD EPYC).", "RPBE single point, with a search for lower electronic states, in the DFT code, 2 runs (143 atoms): 21 to 27 s each on one H100.", "r²SCAN single point, with a search for lower electronic states, in the DFT code (144 atoms): 30 s on one H200.", "PBEsol single point, with a search for lower electronic states, in the DFT code (144 atoms): 15 s on one H200.", "RPBE single point, with a search for lower electronic states, in the DFT code (144 atoms): 20 s on one H200.", "r²SCAN single point, with a search for lower electronic states, in the DFT code, 7 runs (95 to 96 atoms): 174 to 568 s each on 8 vCPUs (AMD EPYC, AMD EPYC 9755, Intel Xeon).", "PBEsol single point, with a search for lower electronic states, in the DFT code, 4 runs (95 to 96 atoms): 112 to 212 s each on 8 vCPUs (AMD EPYC, AMD EPYC 9755, Intel Xeon).", "RPBE single point, with a search for lower electronic states, in the DFT code, 4 runs (95 to 96 atoms): 129 to 183 s each on 8 vCPUs (AMD EPYC, Intel Xeon)."]}